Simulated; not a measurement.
{"formula": "Ba2Pd6AlSn", "space_group": "C2/m", "property": "optical response and colour of a metal", "method": {"name": "r²SCAN", "program": "dft", "known_error": "In our tests on 21 metals, its reflectance near 633 nm missed the measured one by 4 percentage points in the median, but by 19 to 28 in copper, TiN and AuAl₂, and in an earlier test by 38 in VN."}, "notes": ["The spectrum is that of independent particles, without local fields or spin–orbit coupling. The free electrons' damping isn't calculated, but taken as 0.1 eV. The transitions between bands are smeared by 0.1 eV, and their lifetimes, which would smooth peaks and dips, are left out.", "A reflectance is a flat surface's at normal incidence, and the colour is that of its mirror reflection in daylight. They and ε are means over polarisations. The film is free-standing and has that mean ε, and the sunlight is AM1.5G. The sphere is far smaller than the wavelength, and a value for a range is a mean over photon energy.", "The lowest plasmon is taken as the first energy at which ε₁ rises through zero with an ε₂ under 2, or under 5 if that zero is sharp."], "values": {"unscreened_plasma_energy_of_free_electrons_eV": 3.09, "least_unscreened_plasma_energy_over_polarisations_eV": 2.59, "polarisation_of_plasmon_and_onset": "in the direction in which the crystal conducts best", "lowest_plasmon_eV": null, "interband_onset_eV": null, "reflectance_percent": {"450 nm": 54, "550 nm": 52, "633 nm": 51, "650 nm": 50}, "permittivity_at_633_nm": {"ε1": 2.6, "ε2": 19}, "interband_ε2": {"0.5 eV": 36, "0.75 eV": 28, "1 eV": 21, "1.25 eV": 19, "1.5 eV": 19, "2 eV": 19, "3 eV": 9.3, "5 eV": 4.0}, "colour_CIELAB": {"L*": 77, "a*": -1, "b*": -2, "C*": 2}, "sunlight_absorbed_by_an_opaque_piece_percent": 47, "daylight_through_a_10_nm_film_percent": 25, "width_of_hyperbolic_range_eV": 0.0, "absorption_of_a_small_sphere_in_water_um2_per_um3": {"400 to 700 nm": 19, "700 to 1350 nm": 6.5}, "mean_interband_ε2_from_800_to_2500_nm": 23}, "structure": {"cell": {"a": 12.412, "b": 5.767, "c": 8.47, "beta": 130.64}, "sites": [["Ba", "4i", 0.2537, 0, 0.7039], ["Pd", "4i", 0.2459, 0, 0.1145], ["Pd", "8j", 0.0293, 0.244, 0.7853], ["Al", "2a", 0, 0, 0], ["Sn", "2d", 0, 0.5, 0.5]], "relaxed_in": "r²SCAN", "starting_structure": "a calculated one from the Alexandria database"}, "ground_state": {"method": "r²SCAN", "program": "dft", "energy_above_hull_meV_per_atom": 92, "magnetic_order": "none"}, "notes_on_the_results": {"notes": ["The free electrons' plasma energy is 3.09 eV (3.4 perpendicular to the ab plane, 3.2 along b and 2.6 along a). The plasmon is given for light polarised in the direction in which the crystal conducts best. That polarisation's ε₁ first rises through zero at 1.25 eV, but with an ε₂ of 19 that is too damped to count as a plasmon. That polarisation has no plasmon up to 24 eV.", "For light polarised in the direction in which the crystal conducts best, the ε₂ of the transitions between bands is already over 1 at 0.3 eV, the lowest energy that is looked at, so no onset is given.", "At 633 nm, by axis, ε is −0.73 + 15i at 18° from c, 3.1 + 19i along b and 5.3 + 22i at 23° from a. Depending on the polarisation, the reflectance runs from 50 to 52%, a contrast of 2 points.", "The absorption of a small sphere of it in water has no strong, clear peak between 0.5 and 5 eV, but rises to 87 μm² per μm³ by 5 eV. The sphere's plasmon needs ε₁ near −3.5 and a small ε₂.", "From 5.45 eV to 7.21 eV, ε₁ is negative for one polarisation and positive for another, and that is the widest of several such stretches. But to count as hyperbolic it has to be larger in size than ε₂ in both, and no such range is 0.05 eV wide. Within that stretch it comes nearest at 5.80 eV, where ε is −0.99 + 3.7i at 11° from c and 0.87 + 3.3i along b."]}, "run_times": {"this_property": ["r²SCAN single point with independent-particle optics (10 atoms, 288 k-points, 144-point k-mesh for the optics, 179 bands, k·p interpolation between the k-points): 48 s on 16 vCPUs (AMD EPYC)."]}}